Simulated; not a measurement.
{"formula": "CaTa2Al4", "space_group": "I4/mmm", "property": "orbital make-up of the electronic states", "method": {"name": "r²SCAN, with Löwdin's projections of the states", "program": "our DFT code", "known_error": "In our tests on 61 crystals, our DFT code and VASP agreed within 0.05 eV on a centre and 1 point on a share nine times in ten, but another choice of orbitals often changes a share by 10 to 60% of itself, and typically moves a centre by 0.1 eV, or by 0.3 for an early metal's d and 0.7 for a metal's p."}, "notes": ["Our DFT code projects the states on free atoms' orbitals, made orthogonal by Löwdin's method, and our own script averages over energy, so counts and shares are approximate.", "A shell's centre is the mean energy of the middle 80% of its filled states, over all its element's atoms, and its marks are the means around their 10% and 90% points. Its count includes its share of the bonds, so a formally empty shell has one too.", "Energies are from the Fermi level, and states are counted down to −17 eV. A shell may have gaps between its marks, so its centre is a mean and needn't be a level. Weight in a distant band can pull a mark far out, and the centre too.", "Densities of states are of both spins, and are converged to about 5%, except beside narrow peaks and in dips. Those at the Fermi level are averaged over about 0.1 eV, so beside a steep edge they take in its tail.", "The rest of the states lies in shells that aren't named, such as most elements' outer s, or in no orbital, as between the atoms. Most metals' empty p shells aren't projected on, so their neighbours' counts and shares take in part of that weight.", "The empty d shell of Ca is projected on for the shares, and not for the counts.", "The d shell of Ca is wide enough to take in part of the neighbours' states, so its weight at the Fermi level can be too high.", "These states are calculated without spin–orbit coupling, which would split Ta 5d."], "values": {"filled_shells": {"Ta 5d": {"electrons_per_atom": 4.2, "centre_eV": -1.88, "lower_mark_eV": -4.5, "upper_mark_eV": -0.3}, "Al 3p": {"electrons_per_atom": 2.4, "centre_eV": -2.8, "lower_mark_eV": -6.4, "upper_mark_eV": -0.7}}, "states_at_the_fermi_level_per_eV_per_atom": 0.55, "mean_states_per_eV_per_atom_in_ranges_from_the_fermi_level": {"−1.5 to 0 eV": 0.72, "−0.3 to 0 eV": 0.66, "0 to 0.3 eV": 0.43, "0 to 1.5 eV": 0.4}, "shares_at_the_fermi_level_percent": {"Ta 5d": 56, "Al 3p": 24, "Ca 3d": 11, "the rest": 9}, "states_at_the_fermi_level_per_eV_per_atom_of_its_element": {"Ca 3d": 0.41, "Ta 5d": 1.08, "Al 3p": 0.23}}, "structure": {"cell": {"a": 6.936, "c": 5.44}, "sites": [["Ca", "2a", 0, 0, 0], ["Ta", "4d", 0, 0.5, 0.25], ["Al", "8h", 0.301, 0.301, 0]], "relaxed_in": "r²SCAN", "starting_structure": "a calculated one from the Alexandria database"}, "ground_state": {"method": "r²SCAN", "program": "our DFT code", "energy_above_hull_meV_per_atom": 69, "magnetic_order": "none"}, "notes_on_the_results": {"notes": ["Within 1.5 eV of the Fermi level the density of states, per eV and atom and averaged over about 0.1 eV, is highest (0.94) at −1.00 eV. It stays above half of that from −1.58 to +0.08 eV, which reaches beyond those 1.5 eV. Within 1.5 eV of the Fermi level it is lowest (0.30) at +0.40 eV."]}, "run_times": {"this_property": ["Our DFT code, r²SCAN single point with density of states, 2 runs (7 atoms, 8×8×8 k-mesh, 15×15×15 k-mesh for the density of states): 7 to 8 s each on 16 vCPUs (AMD EPYC).", "Of these, the runs added for the analysis of the shells (methods run: r²SCAN) used 1.9 vCPU-minutes.", "Of these, the runs added for the analysis of the Fermi level (methods run: r²SCAN) used 2.1 vCPU-minutes.", "A calculation may also rest on runs that weren't added for it."]}}